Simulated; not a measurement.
{"fragment": "Cl", "formula": "Cl", "covered_by": "N(CH3)2*, 5 in the cell, or 3.7 a nm²", "face": "Mo₃Si(110)", "about": "Part of a network of reactions for the thermal atomic layer deposition of Mo3Si on itself. The slab was cut from the crystal at rev-vdW-DF2's lattice (a = 4.891 Å), and is 6.7 Å thick, with its lowest 44% of atoms held and Si outermost. In rev-vdW-DF2 it had the lowest surface energy of 15 endings of 5 low-index faces that aren't polar, each in its smallest cell, at chemical potentials midway between those of the film's equilibria with its two neighbouring solids. In rev-vdW-DF2's tests of this slab with Cl, CO and an adatom, a finer k-mesh than the energies' moved an energy of adsorption by up to 0.008 eV (0.5%), a wider cell (where the site was the same) by 0.005 eV (0.3%), and more held layers by 0.05 eV (3.1%), where the percentages are of those energies' mean size.", "method": "Plane-wave PAW DFT in our DFT code. rev-vdW-DF2 made the structures and vibrations, from starts that learned potentials proposed, and r²SCAN+rVV10, optB88-vdW and RPBE are single points on those structures. optB88-vdW is close kin to rev-vdW-DF2, so their agreement shows little. RPBE has no dispersion, so it binds large fragments too weakly, to the slab and to each other. A star marks what is adsorbed. Energies are electronic, with no zero-point energy unless they say so. PET-MAD ran with D3 dispersion. The slab is Mo48Si24, with its lowest 32 atoms held, in a cell of 1.35 nm² by 22.5 Å, with a dipole correction. Its k-mesh is 2×2 shifted for structures and 3×3 shifted for energies, which are extrapolated from a Gaussian smearing of 0.2 eV. Each energy had a search for lower electronic states. rev-vdW-DF2's also tested for a magnet, and the other methods have spin only where it found one. In a bond or a structure the slab's atoms are marked (s) and the layer's (l), and z is from the slab's highest atom under the layer alone. Atoms count as bonded within 1.22 times the sum of their covalent radii plus 0.1 Å, and hollows of different stacking aren't told apart. Wavenumbers are with the slab held still, so by the reduced mass the stretch of a bond to one of its atoms is too low, by up to about half where that atom is much the lighter. The layer is held still too, so the stretch of a heavy atom's bond to one of its light atoms can be several times too low. The layer's copies are spectators, and whatever the equation names is added to them. Every structure has that same count, which stay whole on the slab but are arranged anew, and its energy is taken against the layer alone, as its own search arranged it, which needn't be the lowest way. What is added can squeeze the spectators into the rest of a small cell, which can cost more than on a wide face at this coverage. Only a metal atom that is added, bare or in a complex, may bond to spectators, and not if one of its ligands is their like. Any other bond to one counts as another species, and so as another step. Whether such a layer would form, or last at a process's temperature, isn't tested here.", "the_layer_alone_in_rev-vdW-DF2": {"copies_by_their_bonds": {"N to 1 Mo and 1 Si": 3, "N to 1 Si": 2}}, "known_errors": ["Against 9 binding energies of H, O and small molecules on Ru, Rh and Ir, derived from measurements, the mean absolute error was 0.33 eV (29% of the mean size) in rev-vdW-DF2, 0.49 (43%) in r²SCAN+rVV10, 0.33 (29%) in optB88-vdW and 0.29 (25%) in RPBE. In rev-vdW-DF2, all of them were too strong. RPBE's error is mostly that of NH₃ and two alkanes, which it binds too weakly or not at all. In rev-vdW-DF2, 7 differences between them of over 0.2 eV (0.61 on average) were 25% off, and 100% had the right sign. So rev-vdW-DF2 missed our pass mark (0.2 eV and 25%, with differences under 50% off and 85% right in sign). Trends between faces are barely tested. No measured case had a halogen, a precursor or a large ligand, or was on Mo or a compound.", "That check is of clean faces. Among spectators only two values were checked, water's binding among O on Ru and CO's barrier to burning among O on Rh (with 0.44 of a layer, against the measured 0.5), and the mean absolute error was 0.18 eV (20% of the mean size) in rev-vdW-DF2, 0.33 (37%) in r²SCAN+rVV10, 0.18 (21%) in optB88-vdW and 0.27 (30%) in RPBE. These are too few for a pass.", "A lower arrangement may exist. A fragment that is no step's reactant has seldom had such a start.", "Of 161 random states and tops on covered faces, a search twice as long from another seed found one lower by over 0.1 eV for 29 (18%), by 1.12 eV at most, and only a higher one for 25. It found one for 1 of the 2 that had none.", "In 14 random cases with no spin in the narrower cells, VASP's r²SCAN+rVV10 gave the saddles' heights over their two ends within 0.008 eV of this program's on average (1.0% of their mean size), and 0.04 eV at worst."], "search": "The learned potential PET-MAD relaxed 60 starts, and then 32 changes to the lowest. Another learned potential relaxed the lowest again. DFT relaxed 5 of the proposed structures.", "reaction": "Cl(g) → Cl*", "its_energy_eV": {"covered": {"rev-vdW-DF2": -3.41, "r²SCAN+rVV10": -3.42, "optB88-vdW": -3.42, "RPBE": -2.46, "range": "0.96 eV, 30% of their mean size (0.01 eV without RPBE)", "signs": "agree"}, "clean": {"rev-vdW-DF2": -3.34, "r²SCAN+rVV10": -3.35, "optB88-vdW": -3.31, "RPBE": -2.87}}, "rise_from_the_clean_face_eV": {"rev-vdW-DF2": -0.07, "r²SCAN+rVV10": -0.07, "optB88-vdW": -0.1, "RPBE": 0.42, "range": "0.52 eV, 315% of their mean size (0.03 eV without RPBE)", "signs": "differ, but only by RPBE's"}, "in_rev-vdW-DF2": {"bonded": "Cl to 1 Mo", "bonded_on_the_clean_face": "Cl to 1 Mo and 1 Si", "bonds_to_the_slab_Å": {"Cl1–Mo(s)": [2.47]}, "bader_charge_e": -0.63, "work_function_eV": {"the_layer_alone": 3.42, "with_it": 3.69}, "wavenumbers_cm-1": "91 107 229", "to_the_nearest_spectators_Å": ["Cl1–H(l) 2.75", "Cl1–H(l) 3.07", "Cl1–H(l) 3.49"], "structure_Å": "Cl1 0.00 0.00 1.87; Mo(s) 0.05 0.25 -0.59; H(l) -1.65 1.92 2.93; H(l) 2.93 -0.60 2.57; H(l) -0.22 -3.46 2.25"}, "run_times": ["a search for a fragment's layers with the learned potential PET-MAD (162 atoms): 3,865 s on 16 vCPUs (AMD EPYC).", "anneals by molecular dynamics, and relaxations with a learned potential, and not DFT (117 atoms): 123 s on one shared H100.", "relaxations with a learned potential, and not DFT, 2 runs (117 to 118 atoms): 1 to 2 s each on one shared H100.", "rev-vdW-DF2 relaxation of a slab in our DFT code, 10 runs (117 to 118 atoms): 81 to 322 s each on 16 vCPUs (AMD EPYC, Intel Xeon).", "rev-vdW-DF2 single point on a slab in our DFT code, with a search for lower electronic states, 4 runs (117 to 118 atoms): 31 to 636 s each on 16 vCPUs (AMD EPYC, Intel Xeon).", "a search for a fragment's poses with the learned potential PET-MAD (73 atoms): 57 s on 16 vCPUs (AMD EPYC).", "a search for a fragment's poses among spectators with the learned potential PET-MAD (118 atoms): 670 s on 16 vCPUs (AMD EPYC).", "r²SCAN+rVV10 single point on a slab in our DFT code, with a search for lower electronic states, 2 runs (117 to 118 atoms): 160 to 651 s each on 16 vCPUs (AMD EPYC, Intel Xeon).", "optB88-vdW single point on a slab in our DFT code, with a search for lower electronic states, 2 runs (117 to 118 atoms): 50 to 79 s each on 16 vCPUs (AMD EPYC, Intel Xeon).", "RPBE single point on a slab in our DFT code, with a search for lower electronic states, 2 runs (117 to 118 atoms): 52 to 68 s each on 16 vCPUs (AMD EPYC, Intel Xeon).", "rev-vdW-DF2 force constants of an adsorbate by finite differences in our DFT code (118 atoms): 216 s on 16 vCPUs (Intel Xeon)."]}